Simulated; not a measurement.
{"formula": "CsYHgSe3", "space_group": "Cmcm", "property": "an insulator's quasiparticle gap, as photoemission measures it", "method": {"name": "G₀W₀, starting from the crystal as relaxed in r²SCAN+rVV10", "program": "dft", "settings": {"start": "PBE"}, "as_run": ["G₀W₀ from PBE, by the DFT code, on the structure that r²SCAN+rVV10 relaxed in the DFT code, with the screening's full dependence on frequency and without spin–orbit coupling or phonons."], "by_quantity": ["band gap, least direct gap: G₀W₀ from PBE"], "in_general": "One step of many-body perturbation theory corrects a starting functional's band edges for screened exchange and correlation. Excitons, phonons and spin–orbit coupling, which usually lower absorption edges, are left out. Started from r²SCAN it averaged 0.1 eV above 24 simple solids' measured gaps, and started from HSE06 0.3, scattering by 0.2. From r²SCAN, shallow filled d levels left gaps too narrow, by 1.4 eV in CuCl and 0.5 in ZnO, probably partly because our basis is incomplete. The DFT code calculates the quasiparticle levels. Our own scripts extrapolate them in plane waves and k-points, interpolate the corrections onto the crystal's denser bands, and for heavy atoms may estimate spin–orbit coupling from its effect in r²SCAN.", "caveats": ["One step of GW depends on its start. From PBE it usually leaves gaps too narrow, most with shallow filled d levels, or where it more than doubles PBE's gap."]}, "notes": ["G₀W₀ from PBE, by the DFT code, on the structure that r²SCAN+rVV10 relaxed in the DFT code, with the screening's full dependence on frequency and without spin–orbit coupling or phonons."], "values": {"band_gap_by_G₀W₀_from_PBE_in_eV": 2.58, "least_direct_gap_by_G₀W₀_from_PBE_in_eV": 2.58, "excess_of_the_least_direct_gap_over_the_band_gap_by_G₀W₀_from_PBE_in_eV": 0}, "structure": {"cell": {"a": 4.237, "b": 15.836, "c": 11.044}, "sites": [["Cs", "4c", 0, 0.2563, 0.25], ["Y", "4a", 0, 0, 0], ["Hg", "4c", 0, 0.549, 0.25], ["Se", "4c", 0, 0.9401, 0.25], ["Se", "8f", 0, 0.3777, 0.5401]], "relaxed_in": "r²SCAN+rVV10", "starting_structure": "a measured one from the Crystallography Open Database"}, "notes_on_the_results": {"notes": ["Band gap by G₀W₀: 2.58 eV, direct, at Γ.", "In PBE, G₀W₀'s two edge states lie 1.48 eV apart. With bare exact exchange in place of PBE's exchange and correlation they would lie 7.5 eV apart, so screening takes back 4.9 eV. The quasiparticles' weights Z are 0.76 at the top and 0.79 at the bottom.", "Convergence: 20 k-points, with the screening and the empty bands cut off at 100 eV, give an unconverged 2.45 eV. Extrapolating the mesh, from 10 and 20 points, changes that by +0.04 eV. Extrapolating the basis, by runs with harder PAW files and cutoffs of up to 260 eV on a coarser mesh, and by a remainder that is fitted to higher cutoffs in small cells, changes it by +0.09 eV. The numerical error is about ±0.07 eV, mostly from the basis.", "Spin–orbit coupling narrows r²SCAN's gap by 0.09 eV."], "on_the_method": {"caveats": ["The numerical error is about ±0.07 eV, mostly from the basis."], "uncertainty_of_the_calculation": {"band gap": "0.07 eV"}}}, "run_times": {"this_calculation": ["G₀W₀@PBE quasiparticle energies with their ground state, 3 runs (12 atoms): from 2.2 min (4 k-points, 929 bands, 100 eV screening cutoff) to 7.1 min (10 k-points, 929 bands, 100 eV screening cutoff) on 4 vCPUs (AMD EPYC), summing to 12 min.", "G₀W₀@PBE quasiparticle energies with their ground state, 2 runs (12 atoms): 3.9 min (4 k-points, 1,871 bands, 165 eV screening cutoff) and 13 min (20 k-points, 929 bands, 100 eV screening cutoff) on 16 vCPUs.", "G₀W₀@PBE quasiparticle energies with their ground state (12 atoms, 4 k-points, 3,615 bands, 260 eV screening cutoff): 12 min on 60 vCPUs (AMD EPYC).", "r²SCAN+rVV10 single point with band energies (12 atoms, 24 k-points, bands at 8 k-points): 10 s on 4 vCPUs (AMD EPYC).", "r²SCAN single point, 2 runs (12 atoms): 8 s (24 k-points) and 15 s (120 k-points) on 4 vCPUs (AMD EPYC).", "r²SCAN single point with band energies (12 atoms, 24 k-points, bands at 49 k-points): 21 s on 16 vCPUs (Intel Xeon).", "r²SCAN single point with band energies (12 atoms, 24 k-points, bands at 4 k-points): 8 s on 4 vCPUs (AMD EPYC).", "r²SCAN+SOC single point with band energies (12 atoms, 24 k-points, with a search for the band edges over many further k-points): 21 s on 16 vCPUs (Intel Xeon).", "Together these used 17 vCPU-hours."]}}